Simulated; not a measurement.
{"formula": "BaPd3Ge", "space_group": "Imma", "property": "relaxed structure and formation energy", "method": {"name": "r²SCAN", "program": "dft", "known_error": "On alloys and other crystals with few anions or none in our tests, it missed measured formation enthalpies by 0.05 eV per atom and volumes by 1.5% on average. Its competing phases and elements may have used any of our builds. Put on one zero, their energies agreed within 0.13 meV per atom in nine of ten, but about one magnetic run in fifty ended in another state."}, "notes": ["A learned potential took the relaxation's first steps, and DFT finished it. No distortion of lower symmetry was looked for, except any that an order of spins or orbitals brings, so the crystal may be unstable against one.", "The hull is built from a list of measured and predicted phases of these elements, in the same method. Most of those were relaxed by a learned potential and then loosely by DFT, which in a few left the potential's cell as it was.", "In our tests the cohesive energies of 22 transition metals missed by 0.4 eV per atom on average, and a compound carries its elements' errors in proportion.", "The states at the Fermi level are averaged over about 0.1 eV.", "A label such as Pd1 counts that element's sites, in the structure's order.", "The formation energy is relative to bcc Ba, fcc Pd (ferromagnetic in r²SCAN, unlike the real metal; the moments lower that metal by about 10 meV per Pd atom) and diamond Ge."], "values": {"formation_energy_eV_per_atom": -0.653, "energy_above_hull_meV_per_atom": 28, "cohesive_energy_eV_per_atom": 4.3, "band_gap_eV": 0.0, "states_at_fermi_level_per_eV_per_atom": 0.43, "unenhanced_sommerfeld_coefficient_mJ_per_K2_per_mol_of_atoms": 1.02, "density_g_per_cm3": 8.07, "volume_Å3_per_atom": 21.79, "magnetic_order": "none", "dimensions_of_bonding": 3, "is_polar": false, "nearest_neighbours_Å": {"Pd–Ge": 2.49, "Ba–Pd": 3.17}, "neighbours": {"Ba": "11 Pd at 3.17 to 3.57 Å", "Pd1": "2 Ge at 2.51 Å, 4 Pd at 2.73 Å and 3 Ba (2 at 3.17 and 1 at 3.57 Å)", "Pd2": "2 Ge at 2.49 Å, 4 Pd (2 at 2.73 and 2 at 2.89 Å) and 4 Ba (2 at 3.42 and 2 at 3.49 Å)", "Ge": "6 Pd (4 at 2.49 and 2 at 2.51 Å)"}, "shortest_distances_of_other_pairs_Å": {"Ba–Ge": 3.75}, "lowest_mixture_of_other_formulas": [{"formula": "BaPd5Ge2", "space_group": "Pnma", "share_of_atoms": 0.64, "formation_energy_eV_per_atom": -0.621, "structure_is_by_analogy": true}, {"formula": "BaPd2", "space_group": "Fd-3m", "share_of_atoms": 0.24, "formation_energy_eV_per_atom": -0.648, "structure_is_from": "the Materials Project"}, {"formula": "BaPdGe", "space_group": "P2_13", "share_of_atoms": 0.12, "formation_energy_eV_per_atom": -0.822, "structure_is_by_analogy": true}], "energy_above_that_mixture_meV_per_atom": -1}, "structure": {"cell": {"a": 5.772, "b": 9.41, "c": 8.024}, "sites": [["Ba", "4e", 0, 0.25, 0.4452], ["Pd", "4e", 0, 0.25, 0.89], ["Pd", "8g", 0.25, 0.5345, 0.25], ["Ge", "4a", 0, 0, 0]], "relaxed_in": "r²SCAN", "before_relaxation": {"source": "a calculated one from the Alexandria database", "space_group": "Imma", "cell": {"a": 5.852, "b": 9.493, "c": 8.08}, "sites": [["Ba", "4e", 0, 0.25, 0.4473], ["Pd", "4e", 0, 0.25, 0.8888], ["Pd", "8g", 0.25, 0.5331, 0.25], ["Ge", "4a", 0, 0, 0]]}}, "notes_on_the_results": {"notes": ["The crystal lies 28 meV per atom above another structure of this formula, one built by analogy with a form of BaPd₃P, in space group I4_1md. That structure has a formation energy of −0.681 eV per atom and 20.8 Å³ per atom, and is listed with 40 atoms in its primitive cell. On its own mesh of k-points, that structure's gap is zero in r²SCAN.", "The relaxed crystal is itself among the listed phases, one from Alexandria.", "No lower state came from starting with parallel spins."]}, "run_times": {"relaxation_and_ground_state": ["The learned potential PET-MAD, first guess at the structure, which DFT may not use (10 atoms): 11 s on 4 vCPUs (AMD EPYC).", "r²SCAN single point, 5 runs (10 atoms): from 6 s (144 k-points, light settings) to 28 s (500 k-points) on 4 vCPUs, summing to 82 s.", "r²SCAN relaxation (10 atoms, 192 k-points, 5 steps): 43 s on 4 vCPUs (Intel Xeon Platinum 8488C).", "r²SCAN single point with band energies (10 atoms, 256 k-points, bands at 182 k-points): 52 s on 4 vCPUs (AMD EPYC).", "Together these used 13 vCPU-minutes."]}}